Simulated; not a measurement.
{"molecule": "SiH2", "what": "The cross section and rate for the ionisation of silylene by electrons, with its polarisability, in the gas", "formula": "H2Si", "about": "Each species is calculated as one molecule in vacuum, in its lowest form found. Molecules are chosen to fill series, and some have never been made.", "series": ["The ions of MH2, in the gas", "The ions of SiHX, in the gas", "The ions of SiX2, in the gas", "The ions of SiHₙ, in the gas", "The ions of SiH2Meₙ, in the gas", "The ions of SiH₂₋ₙMeₙ, in the gas", "The ions of SiH2Etₙ, in the gas", "The ions of SiH₂₋ₙEtₙ, in the gas", "The ions of SiH₂₋ₙ(CF3)ₙ, in the gas", "The ions of SiH₂₋ₙ(vinyl)ₙ, in the gas", "The ions of SiH2(SiH3)ₙ, in the gas", "The ions of SiH₂₋ₙ(SiH3)ₙ, in the gas", "The ions of SiH2Fₙ, in the gas", "The ions of SiH₂₋ₙFₙ, in the gas", "The ions of SiH2Clₙ, in the gas", "The ions of SiH₂₋ₙClₙ, in the gas", "The ions of SiH2Brₙ, in the gas", "The ions of SiH₂₋ₙBrₙ, in the gas", "The ions of SiH2Iₙ, in the gas", "The ions of SiH₂₋ₙIₙ, in the gas", "The ions of SiH₂₋ₙ(NCO)ₙ, in the gas", "The ions of SiH2(NH2)ₙ, in the gas", "The ions of SiH₂₋ₙ(NH2)ₙ, in the gas", "The ions of SiH2(NHtBu)ₙ, in the gas", "The ions of SiH₂₋ₙ(NHtBu)ₙ, in the gas", "The ions of SiH2(NMe2)ₙ, in the gas", "The ions of SiH₂₋ₙ(NMe2)ₙ, in the gas", "The ions of SiH2(NEt2)ₙ, in the gas", "The ions of SiH₂₋ₙ(NEt2)ₙ, in the gas", "The ions of SiH2(OH)ₙ, in the gas", "The ions of SiH₂₋ₙ(OH)ₙ, in the gas", "The ions of SiH2(OMe)ₙ, in the gas", "The ions of SiH₂₋ₙ(OMe)ₙ, in the gas", "The ions of SiH2(OEt)ₙ, in the gas", "The ions of SiH₂₋ₙ(OEt)ₙ, in the gas", "The ions of SiH₂₋ₙ(SH)ₙ, in the gas"], "method": {"structure": "The lowest form found of the neutral, a singlet, from starts that the learned potential OrbMol-v2 proposed. It was relaxed in ωB97X-D3(BJ), in PySCF.", "cross_section": "The binary-encounter-Bethe (BEB) model of Kim and Rudd (Phys. Rev. A 50, 3954), a formula with no fitted constant, on the binding and kinetic energies of Hartree–Fock orbitals from PySCF 2.15.1. Those are in def2-TZVP. The level with the largest share (96%) of the orbital that ωB97X-D3(BJ)'s ion lacks is moved to ωB97M-V's vertical ionisation energy, as is any that lies above that, and the others keep Hartree–Fock's energies, which are often too deep. The rates depend strongly on those levels, so they're rougher than the peak. It's the total over all the ions that a collision gives, but leaves out excitation followed by autoionisation. Orbitals of like energies are listed together. Atoms beyond Ne have that basis uncontracted, and SBKJC core potentials, after Huo and Kim (Chem. Phys. Lett. 319, 576). Ionisation from those cores is left out.", "on_G₀W₀'s_levels": "The same sum, on ωB97X-D3(BJ)'s orbitals in that basis, with their binding energies from PySCF's G₀W₀ (density-fitted, by analytic continuation), and with no level moved. Each estimates a band of the photoelectron spectrum, without spin–orbit coupling, though beyond about 20 eV a real band often breaks up into satellites. Levels that DFT puts deeper than 40 eV only keep DFT's energies, and are marked so. A level's make-up is Löwdin's, in the free atoms' orbitals.", "dipole_and_polarisability": "ωB97M-V without its VV10 term, in PySCF, with all electrons in x2c-TZVPPall and diffuse functions. The polarisability is the electronic part alone, from the dipole in small static fields."}, "checks_against_measurements": ["On 13 measured peak cross sections of main-group molecules (etchants, CO2 and halides of Si, Ga, Ge and Sn), BEB on Hartree–Fock's levels is off by a mean of 1.54 Å² (20.6%), and it misses the limits that were set beforehand (20% in values, 50% in their differences, and 85% of those with the right sign). Its mean signed error is -9.8%, and its largest is 3.71 Å². Its differences between related molecules are 38% off, and 10 of the 11 that are clearly not zero have the right sign. On those 13, BEB on G₀W₀'s levels is off by 22.7%, and misses the limits too. On 7 more (alcohols, oxides of nitrogen and C2H2), which are too few to judge, the two are off by 12.5% and 20.6%, or 16.1% and 19.5% with a rough value for SiMe4.", "The rates, and the cross sections away from the peak, aren't checked.", "On 240 measured photoelectron bands up to 20 eV, of 50 small closed-shell molecules with no metal (matched in order), G₀W₀ is off by a mean of 0.24 eV (1.6%) and at most 1.0 eV, which passes the limit of 3% that was set beforehand. On 58 measured first bands of closed shells, many with heavy atoms, G₀W₀ is off by a mean of 0.15 eV (1.3%) and at most 0.5 eV, which passes the limit of 3% that was set beforehand. Radicals' aren't checked.", "On 16 measured polarisabilities (of hydrides, halides, three metallocenes and OsO4), ωB97M-V is off by a mean of 0.31 Å³ (3.6%), which passes the limit of 6% that was set beforehand, as do its trends. Its mean signed error is -2.2%, and its largest is 0.93 Å³. Its differences between related molecules are 11% off, and 23 of the 23 that are clearly not zero have the right sign."], "vertical_ionisation_energy_eV": {"ωB97M-V": 9.44, "PBE0-D3(BJ)": 9.34, "r²SCAN-D4": 9.28, "B2GP-PLYP-D3(BJ)": 9.33, "CCSD(T)": 9.52}, "Hartree–Fock_orbitals_[binding_eV,kinetic_eV,electrons]": [[9.2, 11.2, 2, "moved to the ionisation energy"], [12.5, 14.5, 2], [18.4, 9.0, 2]], "BEB_cross_section_Å²": {"10 eV": 0.14, "12 eV": 0.649, "15 eV": 1.56, "20 eV": 2.79, "30 eV": 4.23, "50 eV": 4.89, "70 eV": 4.74, "100 eV": 4.28, "200 eV": 3.04, "500 eV": 1.64, "1000 eV": 0.962}, "its_peak": {"eV": 52, "Å²": 4.9}, "BEB_rate_coefficient_for_Maxwellian_electrons_m³_per_s": {"kT = 2 eV": {"value": 3e-16, "with_the_methods'_highest_and_lowest_ionisation_energies": [2.9e-16, 3.3e-16]}, "kT = 3 eV": {"value": 2e-15, "with_the_methods'_highest_and_lowest_ionisation_energies": [2e-15, 2.2e-15]}, "kT = 5 eV": {"value": 1.1e-14, "with_the_methods'_highest_and_lowest_ionisation_energies": [1.1e-14, 1.1e-14]}, "kT = 10 eV": {"value": 4.5e-14, "with_the_methods'_highest_and_lowest_ionisation_energies": [4.5e-14, 4.7e-14]}}, "on_G₀W₀'s_levels": {"G₀W₀_levels_[binding_eV,kinetic_eV,electrons,make-up]": [[9.5, 11.6, 2, "60% Si 3p, 25% Si 3s"], [12.2, 14.5, 2, "59% H 1s, 37% Si 3p"], [17.3, 8.9, 2, "56% Si 3s, 40% H 1s"]], "BEB_cross_section_Å²": {"10 eV": 0.115, "12 eV": 0.606, "15 eV": 1.55, "20 eV": 2.86, "30 eV": 4.34, "50 eV": 5.01, "70 eV": 4.85, "100 eV": 4.37, "200 eV": 3.11, "500 eV": 1.68, "1000 eV": 0.98}, "its_peak": {"eV": 52, "Å²": 5.01}, "BEB_rate_coefficient_for_Maxwellian_electrons_m³_per_s": {"kT = 2 eV": 2.9e-16, "kT = 3 eV": 2e-15, "kT = 5 eV": 1.1e-14, "kT = 10 eV": 4.6e-14}, "agreement": "Its first level, at 9.52 eV, is 1% above ωB97M-V's vertical ionisation energy. Its peak is 2% above that on Hartree–Fock's levels, and its rate at kT = 3 eV is 1% below theirs."}, "in_ωB97M-V": {"dipole_moment_D": 0.0, "mean_polarisability_Å³": 5.32}, "atoms_in_ωB97X-D3(BJ)_Å": "Si 0.000 0.000 0.000; H -1.238 -0.845 0.251; H 0.586 -1.043 -0.937", "run_times": ["ωB97X-D3(BJ) relaxations of a neutral species, with its vibrations, and its single points in four functionals and with spin–orbit coupling, and its ions at that structure, its Hartree–Fock orbitals and its dipole in small fields, in PySCF (3 atoms): 63 s on 4 vCPUs (AMD EPYC).", "ωB97X-D3(BJ) single points of a neutral and its cation, with the neutral's Hartree–Fock orbitals and G0W0 levels, in PySCF (3 atoms): 7 s on 4 vCPUs (Intel Xeon)."]}